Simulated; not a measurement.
{"formula": "Ba2TbNbO6", "space_group": "I4/m", "property": "the electronic and static permittivities, Born charges and optical vibrations at Γ", "method": {"name": "the dielectric response, starting from the crystal as relaxed in r²SCAN+D3", "program": "our DFT code", "run_in": "r²SCAN+D3", "as_run": ["Our DFT code calculated the response to a field and the vibrations at Γ by perturbation theory in r²SCAN+D3, for the relaxed crystal."], "by_quantity": ["birefringence: r²SCAN+D3, of the electrons alone, at long wavelengths; in size", "refractive index: r²SCAN+D3, of the electrons alone, at long wavelengths"], "in_general": "Perturbation theory gives the electronic permittivity and, except in most magnets, the Born charges. Where it can't take the ground state's functional, another stands in. Harmonic vibrations give the ions' part. Against measurements, r²SCAN's electronic permittivity was typically 5% off (HSE06's 2%), at worst 31% high or 66% low, and the top frequency 3%. Across 120 crystals, r²SCAN's static permittivity was typically 4% off below 20, and 21% above. Our DFT code gives the electrons' response and force constants. A repeat uses VASP. Our own scripts take slopes where runs give only forces or Berry phases, impose symmetry and sum rules, find the modes, and apply Gonze and Lee's formulas.", "caveats": ["Our PAW files hold the 4f electrons of Tb in the core, as those of a trivalent ion, so its 4f moments and levels are left out unless a method treats that shell by name."]}, "notes": ["Our DFT code calculated the response to a field and the vibrations at Γ by perturbation theory in r²SCAN+D3, for the relaxed crystal."], "values": {"electronic_permittivity": 4.47, "static_permittivity": 40.4, "refractive_index": 2.115, "birefringence": 0.015, "lowest_optical_vibration_at_Γ_in_cm⁻¹": 33, "highest_vibration_at_Γ_without_the_longitudinal_shift_in_cm⁻¹": 804, "highest_vibration_at_Γ_with_the_longitudinal_shift_in_cm⁻¹": 804}, "structure": {"cell": {"a": 5.955, "c": 8.5}, "sites": [["Ba", "4d", 0, 0.5, 0.25], ["Tb", "2a", 0, 0, 0], ["Nb", "2b", 0, 0, 0.5], ["O", "4e", 0, 0, 0.2649], ["O", "8h", 0.2324, 0.2984, 0]], "relaxed_in": "r²SCAN+D3", "starting_structure": "a measured one from the Crystallography Open Database"}, "notes_on_the_results": {"notes": ["Electronic permittivity ε∞, with the ions held: 4.45 in the plane of a and b and 4.52 along c, with a mean of 4.47. Well below the gap and above the vibrations, the mean gives a refractive index of 2.115, and the birefringence is 0.015, with the higher index for a field along c.", "Born charges in e, as means over directions: Ba +2.71, Tb +4.87, Nb +6.86, O1 −2.85 (principal values −4.71, −1.92 and −1.92), O2 −2.86 (principal values −4.67, −1.99 and −1.93).", "Static permittivity, with the ions free and the cell held: 41.9 in the plane of a and b and 37.4 along c, with a mean of 40.4. Of the 35.9 that the ions add to the mean, 10.9 comes from the vibration at 106 cm⁻¹ (kinetic energy 52% Ba, 30% O and 11% Tb), 9.50 from that at 163 cm⁻¹ (48% Tb and 47% O) and 6.18 from that at 171 cm⁻¹ (52% O and 48% Tb). The polar vibrations' mean frequency, weighted by what each adds and taken over inverse squares, is 140 cm⁻¹.", "Optical vibrations at Γ, without the longitudinal shift, run from 33 to 804 cm⁻¹, and number 27. The lowest one's kinetic energy is 96% O, and the highest one's 100% O. With the field that a long polar wave brings, the polar vibrations reach 698 cm⁻¹ at most, so the highest frequency is still the 804 of one that isn't polar."]}, "run_times": {"this_calculation": ["Our DFT code, r²SCAN+D3 DFPT Γ-point phonons, permittivity and Born charges with their ground state (10 atoms, 4×4×4 k-mesh, 4×4×4 k-mesh for the field's response in a reduced basis, 288-point k-mesh for the sum of the electric susceptibility): 2.2 min on 16 vCPUs (Intel Xeon)."]}}